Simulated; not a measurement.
{"formula": "Na3YI6", "space_group": "C2", "property": "refractive index and optical absorption", "method": {"name": "r²SCAN with spin–orbit coupling, by independent particles, with the shift that would give HSE06's gap without the coupling, and without excitons, local fields or phonons", "program": "dft", "known_error": "In our tests it missed 15 measured gaps of compounds of Tl, Pb or Bi by 0.4 eV on average, mostly too low, and eight refractive indices were 4% too high."}, "notes": ["Each transition is smeared by 0.1 eV, which limits how well an onset is placed.", "The onsets rest on HSE06's gap, which is too narrow in such halides, and leave out excitons, which lower a real edge and so take back part of that error. In our tests on five, that gap lay from 1.5 eV under the measured edge of absorption to 0.3 above it.", "The remaining notes are on the crystal's structure and ground state.", "The gap of a halide in r²SCAN+rVV10 is typically 25 to 35% too narrow, by our tests.", "With spin–orbit coupling a gap in r²SCAN+rVV10 is usually too narrow, so it needn't be nearer the real one than the gap without."], "structure": {"cell": {"a": 7.752, "b": 13.359, "c": 7.692, "beta": 110.04}, "sites": [["Na", "2a", 0, 0, 0], ["Na", "2a", 0, 0.3352, 0], ["Na", "2b", 0, 0.8382, 0.5], ["Y", "2a", 0, 0.6671, 0], ["I", "4c", 0.2374, 0.6675, 0.7575], ["I", "4c", 0.2435, 0.8267, 0.2472], ["I", "4c", 0.2434, 0.508, 0.2468]], "relaxed_in": "r²SCAN+rVV10", "starting_structure": "a guess, made by putting other elements into another crystal's structure, and relaxing or resizing it with learned potentials"}, "values": {"refractive_index_at_long_wavelengths": 1.92, "electronic_permittivity": 3.68, "refractive_index_at_589_nm": 1.98, "birefringence_at_long_wavelengths": 0.006, "birefringence_at_589_nm": 0.008, "abbe_number": 20, "onset_of_direct_absorption_at_1_per_μm_eV": 4.15, "onset_above_band_gap_eV": 0.23, "onset_of_direct_absorption_at_10_per_μm_eV": 4.33, "direct_absorption_at_589_nm_per_μm": 0, "efficiency_of_an_ideal_solar_cell_0.5_μm_thick_by_direct_absorption_percent": 0.0}, "ground_state": {"method": "r²SCAN+rVV10", "program": "dft", "energy_above_hull_meV_per_atom": 9, "magnetic_order": "none"}, "notes_on_the_results": {"notes": ["Every transition is moved up by 0.60 eV, which without the coupling would make the least direct gap 4.31 eV, as in HSE06. The coupling narrows r²SCAN's least direct gap by 0.16 eV, to 3.54 eV, which the shift makes 4.15 eV. It narrows r²SCAN's band gap by 0.32 eV, and the same change turns the 4.24 eV in HSE06 into 3.92 eV.", "The polarisations' onsets lie close together: their spread, from where one reaches 1 per μm to where all do, is 0.01 eV.", "Up to 11 eV, the mean ε₂, smoothed by 0.1 eV, has peaks of 3.3 at 5.0 eV and 6.1 at 7.9 eV.", "Without the coupling, by the same functional and shift, absorption would reach 1 per μm at 4.40 eV, which is 0.16 eV above its band gap of 4.24 eV; the index at 589 nm would be 1.98; the Abbe number would be 20.6; a film's efficiency would be 0.0%."]}, "run_times": {"this_property": ["r²SCAN single point, 2 runs (10 atoms): 12 s (3×3×3 k-mesh) and 34 s (5×5×5 k-mesh) on 4 vCPUs (Intel Xeon).", "r²SCAN single point with band energies (10 atoms, 3×3×3 k-mesh, bands at 81 k-points): 48 s on 16 vCPUs (Intel Xeon).", "r²SCAN single point with band energies (10 atoms, 3×3×3 k-mesh, bands at 44 k-points): 53 s on 4 vCPUs (Intel Xeon).", "HSE06 single point with band energies (10 atoms, 20 k-points, bands at 4 k-points): 16 s on 16 vCPUs (AMD EPYC).", "r²SCAN+SOC single point with band energies (10 atoms, 3×3×3 k-mesh, with a search for the band edges over many further k-points): 13 s on 16 vCPUs (AMD EPYC).", "r²SCAN+SOC single point with independent-particle optics (10 atoms, 100 k-points, 800-point k-mesh for the optics, 278 bands): 7.5 min on 16 vCPUs (AMD EPYC).", "r²SCAN single point with independent-particle optics (10 atoms, 100 k-points, 800-point k-mesh for the optics, 139 bands): 75 s on 16 vCPUs (AMD EPYC).", "r²SCAN single point with independent-particle optics (10 atoms, 60 k-points, 139 bands, k·p interpolation between the k-points): 2.2 min on 4 vCPUs (Intel Xeon).", "Together these used 2.9 vCPU-hours."]}}